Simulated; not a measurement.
{"formula": "Zr6Pd5Cu", "space_group": "P-1", "property": "electric field gradients and quadrupole couplings", "method": {"name": "r²SCAN", "program": "our DFT code", "known_error": "In our tests on 74 crystals, none a known magnet or with a U, 83 quadrupole couplings lay typically 10% from the measured ones, but small ones can be far off, and in four salts with nearly degenerate d orbitals Fe's Mössbauer splittings were mostly 1.6 to 3 times too large."}, "notes": ["The gradients are for atoms at rest. Vzz is the tensor's principal value of largest size. A coupling is the size of eQVzz/h, for the isotope's tabulated quadrupole moment Q (Stone, IAEA, INDC(NDS)-0833, 2021). A site's number counts its element's sites in the structure's order.", "The gradients are those of the magnetic state, whose order, uneven filling of the orbitals or slight distortion can give a site a gradient or an asymmetry that the structure's symmetry forbids. Where it makes a site's atoms differ, the largest is given. An NQR line leaves out the hyperfine field of that order, which would split it.", "The remaining notes are on the crystal's structure and ground state.", "r²SCAN can give a metal moments that are too large, or that the real one lacks, and can choose the wrong order."], "caution": "Some of these results are doubtful; see the notes after them.", "values": {"sites": {"Zr1": {"Vzz_1e21_V_per_m2": 3.41, "asymmetry": 0.72, "isotope": "91Zr", "quadrupole_coupling_size_MHz": 14.5, "highest_NQR_line_MHz": 4.03}, "Zr2": {"Vzz_1e21_V_per_m2": -3.6, "asymmetry": 0.55, "isotope": "91Zr", "quadrupole_coupling_size_MHz": 15.3, "highest_NQR_line_MHz": 4.37}, "Zr3": {"Vzz_1e21_V_per_m2": 3.07, "asymmetry": 0.52, "isotope": "91Zr", "quadrupole_coupling_size_MHz": 13.1, "highest_NQR_line_MHz": 3.74}, "Pd1": {"Vzz_1e21_V_per_m2": 8.63, "asymmetry": 0.8, "isotope": "105Pd", "quadrupole_coupling_size_MHz": 138, "highest_NQR_line_MHz": 37.7}, "Pd2": {"Vzz_1e21_V_per_m2": -4.73, "asymmetry": 0.54, "isotope": "105Pd", "quadrupole_coupling_size_MHz": 75.5, "highest_NQR_line_MHz": 21.6}, "Pd3": {"Vzz_1e21_V_per_m2": -4.23, "asymmetry": 0.71, "isotope": "105Pd", "quadrupole_coupling_size_MHz": 67.4, "highest_NQR_line_MHz": 18.7}, "Cu": {"Vzz_1e21_V_per_m2": -2.68, "asymmetry": 0.84, "Vzz_axis": "at 73° to its shortest bond (to Zr)", "isotope": "63Cu", "quadrupole_coupling_size_MHz": 14.2, "highest_NQR_line_MHz": 7.91}}}, "structure": {"cell": {"a": 4.771, "b": 6.914, "c": 7.861, "alpha": 64.21, "beta": 73.68, "gamma": 90.12}, "sites": [["Zr", "2i", 0.1864, 0.4316, 0.644], ["Zr", "2i", 0.2011, 0.9121, 0.6804], ["Zr", "2i", 0.4934, 0.7267, 0.0425], ["Pd", "1a", 0, 0, 0], ["Pd", "2i", 0.2787, 0.8738, 0.3271], ["Pd", "2i", 0.279, 0.3003, 0.3182], ["Cu", "1c", 0, 0.5, 0]], "relaxed_in": "r²SCAN", "starting_structure": "a calculated one from the Alexandria database"}, "ground_state": {"method": "r²SCAN", "program": "our DFT code", "energy_above_hull_meV_per_atom": 67, "magnetic_order": "antiferromagnetic"}, "notes_on_the_results": {"notes": ["By Löwdin's projections, Cu's d orbitals hold 9.67 electrons, and dxy + dx²−y² − (dxz + dyz)/2 − dz² is 0.00, with z along the axis of Vzz. These counts move charge from anions to cations, so they compare only between sites with like neighbours, and to about 0.03 electron. A positive imbalance makes Vzz more positive, but uneven p orbitals, which aren't counted, often outweigh it.", "The gradient at Pd1, Pd2 and Pd3 is what is left of large parts that cancel. In our repeats of gradients over 0.3 × 10²¹ V/m² that passed our other checks, our DFT code's and VASP's sizes differed by over a quarter at 3 of 36 sites of Pd and 12 of 55 of Pt.", "At Zr1, Zr2, Zr3, Pd1, Pd2 and Pd3, a coarser mesh of k-points may change the gradient by up to a quarter, or by 0.04 × 10²¹ V/m² where it is small.", "Where the asymmetry is near 1, Vzz's sign and axis say little."]}, "run_times": {"this_property": ["Our DFT code, r²SCAN single point with electric field gradients, 2 runs (24 atoms, spin-polarised): 4.5 min (245 k-points) and 17 min (432 k-points) on 16 vCPUs (Intel Xeon).", "Our DFT code, r²SCAN single point (24 atoms, 252 k-points, spin-polarised): 5.5 min on 16 vCPUs (Intel Xeon).", "Together these used 7.2 vCPU-hours."]}}